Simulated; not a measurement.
{"material": "amorphous Nd₀.₆Sc₀.₄O₁.₅ on 4H-SiC", "family": "amorphous insulators on GaN and silicon carbide", "design": {"channel": "4H-SiC", "host": "Nd", "guest": "Sc", "share": 0.4, "nitrogen": 0}, "what": "one periodic stack of amorphous Nd₀.₆Sc₀.₄O₁.₅ and 4H-SiC(0001), with two interfaces", "formula": "Nd23Sc15C120H24O69Si120", "method": "Quenched from the melt with the learned potential PET-MAD, and partly relaxed in r²SCAN (our DFT code) with the channel's inner planes held. The barriers use this stack's line-up, HSE06 edges for the channel, and dielectric-dependent PBE0 edges for the vibrating glass. The channel is two mirrored halves, whose backs are capped with hydrogen and face each other across a gap.", "check_against_measurements": {"summary": "Barriers for holes were compared with 18 photoemission values from three groups, mostly of simple oxides on GaN. A change of insulator within one group's values was 0.63 eV off, against 1.03 eV for predicting no change, but among the metal oxides alone it was hardly better than predicting no change. Barriers for electrons failed the same check (1.6 eV off, no better than no change), and oxynitrides, the interface's own dipole and the other properties are unchecked.", "properties": {"barrier for holes": {"bar": "missed, with an error in a change of 0.63 eV, where 0.5 was allowed and predicting no change gives 1.03", "least_change_taken_as_resolved": "0.65 eV"}}, "failed": {"barrier for electrons": "an error in a change of 1.63 eV, against a bar of 0.50 and 1.60 for predicting no change"}}, "known_limit": "Against 12 measured cases on GaN and SiC, ten of this method's conduction edges were within about 0.8 eV, as often high as low. MgO's was about 3 eV too low, and that of an oxide of Al and Ti 1.5 eV too high. So a change in the barrier for electrons between insulators was no better than predicting none. Where our DFT code holds a lanthanide's 4f shell in the core, it uses pslibrary's PAW files with an added f projector. That projector was set by agreement with VASP, so a repeat in VASP isn't wholly independent.", "caveats": ["The learned potential treated Nd as La. DFT has Nd with its 4f shell in the core, so the edges leave out any 4f levels.", "By our own rule, a cell is partly crystallised if its cations' strongest Bragg peak is over half a perfect crystal's. Glassy ones have 0.15 to 0.4 of it, and some lie between.", "The hybrid's gaps of these glasses can miss those of real films by about 2 eV either way. Silica's is 9.9 eV against a measured 8.9 (Afanas'ev and Stesmans, 2000), and MgO's barriers on GaN are 2.3 eV for holes and 0.1 for electrons, against a measured 1.2 and 2.8 (Supardan and colleagues, 2019)."], "quench_ps": 13.8, "partly_crystallised": false, "strongest_bragg_peak_of_the_cations": 0.284, "barriers_ev": {"electrons": -0.274, "holes": 2.448}, "r2scan_gap_at_one_k_point_ev": 2.109, "largest_force_left_ev_angstrom": 0.199, "structure_from_learned_potential": {"lattice_angstrom": [[9.228, 5.328, 0.0], [-9.228, 5.328, 0.0], [0.0, 0.0, 47.011]], "sites_fractional": [["Si", 0.9953, 0.4971, 0.5841], ["Si", 0.1694, 0.8367, 0.5828], ["Si", 0.9972, 0.0028, 0.5821], ["Si", 0.1685, 0.3379, 0.5835], ["Si", 0.3302, 0.6683, 0.5842], ["Si", 0.3349, 0.1722, 0.583], ["Si", 0.5055, 0.5069, 0.5828], ["Si", 0.6675, 0.8352, 0.5835], ["Si", 0.5022, 0.008, 0.5835], ["Si", 0.6646, 0.3382, 0.5816], ["Si", 0.8394, 0.6679, 0.5816], ["Si", 0.8313, 0.1693, 0.583], ["C", 0.1635, 0.6665, 0.5704], ["C", 0.3347, 0.0044, 0.5698], ["C", 0.1662, 0.1695, 0.5698], ["C", 0.335, 0.504, 0.5704], ["C", 0.4995, 0.8362, 0.5708], ["C", 0.4981, 0.3372, 0.5689], ["C", 0.6717, 0.6715, 0.5695], ["C", 0.8314, 0.0023, 0.5696], ["C", 0.6672, 0.1708, 0.5693], ["C", 0.8341, 0.5004, 0.5686], ["C", 0.0035, 0.8387, 0.5693], ["C", 0.0004, 0.3344, 0.57], ["Si", 0.1659, 0.6663, 0.5298], ["Si", 0.3336, 0.0007, 0.5295], ["Si", 0.1666, 0.1673, 0.5295], ["Si", 0.3335, 0.5007, 0.5298], ["Si", 0.4997, 0.8336, 0.53], ["Si", 0.4993, 0.3339, 0.5291], ["Si", 0.6673, 0.6674, 0.5294], ["Si", 0.8327, 0.0002, 0.5294], ["Si", 0.6668, 0.1671, 0.5293], ["Si", 0.8337, 0.4998, 0.529], ["Si", 0.0008, 0.8344, 0.5292], ["Si", 0.0001, 0.3336, 0.5297], ["C", 0.1667, 0.5, 0.5161], ["C", 0.3333, 0.8333, 0.5161], ["C", 0.1667, 1.0, 0.5161], ["C", 0.3333, 0.3333, 0.5161], ["C", 0.5, 0.6667, 0.5161], ["C", 0.5, 0.1667, 0.5161], ["C", 0.6667, 0.5, 0.5161], ["C", 0.8333, 0.8333, 0.5161], ["C", 0.6667, 1.0, 0.5161], ["C", 0.8333, 0.3333, 0.5161], ["C", 0.0, 0.6667, 0.5161], ["C", 0.0, 0.1667, 0.5161], ["Si", 0.1667, 0.5, 0.4758], ["Si", 0.3333, 0.8333, 0.4758], ["Si", 0.1667, 1.0, 0.4758], ["Si", 0.3333, 0.3333, 0.4758], ["Si", 0.5, 0.6667, 0.4758], ["Si", 0.5, 0.1667, 0.4758], ["Si", 0.6667, 0.5, 0.4758], ["Si", 0.8333, 0.8333, 0.4758], ["Si", 0.6667, 1.0, 0.4758], ["Si", 0.8333, 0.3333, 0.4758], ["Si", 0.0, 0.6667, 0.4758], ["Si", 0.0, 0.1667, 0.4758], ["C", 0.1667, 0.6667, 0.4624], ["C", 0.3333, 0.0, 0.4624], ["C", 0.1667, 0.1667, 0.4624], ["C", 0.3333, 0.5, 0.4624], ["C", 0.5, 0.8333, 0.4624], ["C", 0.5, 0.3333, 0.4624], ["C", 0.6667, 0.6667, 0.4624], ["C", 0.8333, 0.0, 0.4624], ["C", 0.6667, 0.1667, 0.4624], ["C", 0.8333, 0.5, 0.4624], ["C", 0.0, 0.8333, 0.4624], ["C", 0.0, 0.3333, 0.4624], ["Si", 0.1667, 0.6667, 0.4222], ["Si", 0.3333, 0.0, 0.4222], ["Si", 0.1667, 0.1667, 0.4222], ["Si", 0.3333, 0.5, 0.4222], ["Si", 0.5, 0.8333, 0.4222], ["Si", 0.5, 0.3333, 0.4222], ["Si", 0.6667, 0.6667, 0.4222], ["Si", 0.8333, 0.0, 0.4222], ["Si", 0.6667, 0.1667, 0.4222], ["Si", 0.8333, 0.5, 0.4222], ["Si", 0.0, 0.8333, 0.4222], ["Si", 0.0, 0.3333, 0.4222], ["C", 1.0, 0.5, 0.409], ["C", 0.1667, 0.8333, 0.409], ["C", 0.0, 0.0, 0.409], ["C", 0.1667, 0.3333, 0.409], ["C", 0.3333, 0.6667, 0.409], ["C", 0.3333, 0.1667, 0.409], ["C", 0.5, 0.5, 0.409], ["C", 0.6667, 0.8333, 0.409], ["C", 0.5, 1.0, 0.409], ["C", 0.6667, 0.3333, 0.409], ["C", 0.8333, 0.6667, 0.409], ["C", 0.8333, 0.1667, 0.409], ["Si", 1.0, 0.5, 0.3687], ["Si", 0.1667, 0.8333, 0.3687], ["Si", 0.0, 0.0, 0.3687], ["Si", 0.1667, 0.3333, 0.3687], ["Si", 0.3333, 0.6667, 0.3687], ["Si", 0.3333, 0.1667, 0.3687], ["Si", 0.5, 0.5, 0.3687], ["Si", 0.6667, 0.8333, 0.3687], ["Si", 0.5, 1.0, 0.3687], ["Si", 0.6667, 0.3333, 0.3687], ["Si", 0.8333, 0.6667, 0.3687], ["Si", 0.8333, 0.1667, 0.3687], ["C", 0.1667, 0.6667, 0.3553], ["C", 0.3333, 0.0, 0.3553], ["C", 0.1667, 0.1667, 0.3553], ["C", 0.3333, 0.5, 0.3553], ["C", 0.5, 0.8333, 0.3553], ["C", 0.5, 0.3333, 0.3553], ["C", 0.6667, 0.6667, 0.3553], ["C", 0.8333, 0.0, 0.3553], ["C", 0.6667, 0.1667, 0.3553], ["C", 0.8333, 0.5, 0.3553], ["C", 0.0, 0.8333, 0.3553], ["C", 0.0, 0.3333, 0.3553], ["H", 0.1667, 0.6667, 0.3325], ["H", 0.3333, 0.0, 0.3325], ["H", 0.1667, 0.1667, 0.3325], ["H", 0.3333, 0.5, 0.3325], ["H", 0.5, 0.8333, 0.3325], ["H", 0.5, 0.3333, 0.3325], ["H", 0.6667, 0.6667, 0.3325], ["H", 0.8333, 0.0, 0.3325], ["H", 0.6667, 0.1667, 0.3325], ["H", 0.8333, 0.5, 0.3325], ["H", 0.0, 0.8333, 0.3325], ["H", 0.0, 0.3333, 0.3325], ["Si", 0.9975, 0.4937, 0.9996], ["Si", 0.1672, 0.8358, 0.0007], ["Si", 0.9985, 0.0022, 0.9999], ["Si", 0.1666, 0.3337, 0.0015], ["Si", 0.3319, 0.6701, 0.999], ["Si", 0.3354, 0.1702, 0.9998], ["Si", 0.5, 0.5031, 0.0002], ["Si", 0.6677, 0.8327, 0.9993], ["Si", 0.5022, 0.0038, 0.9999], ["Si", 0.6685, 0.3383, 0.9997], ["Si", 0.8396, 0.6687, 0.9998], ["Si", 0.829, 0.1652, 0.0003], ["C", 0.1644, 0.6659, 0.0126], ["C", 0.3348, 0.0027, 0.013], ["C", 0.1676, 0.1668, 0.0136], ["C", 0.3333, 0.5039, 0.0132], ["C", 0.5007, 0.8347, 0.0126], ["C", 0.5001, 0.336, 0.0132], ["C", 0.6695, 0.6675, 0.0128], ["C", 0.8317, 0.9994, 0.0132], ["C", 0.6657, 0.1697, 0.0136], ["C", 0.8357, 0.5011, 0.0134], ["C", 0.0018, 0.8371, 0.0136], ["C", 0.9983, 0.3304, 0.0139], ["Si", 0.1661, 0.6663, 0.0532], ["Si", 0.3337, 0.0007, 0.0535], ["Si", 0.1668, 0.1663, 0.0537], ["Si", 0.3335, 0.5012, 0.0535], ["Si", 0.5002, 0.8335, 0.0532], ["Si", 0.4999, 0.3337, 0.0534], ["Si", 0.6673, 0.6669, 0.0533], ["Si", 0.8329, 0.9996, 0.0534], ["Si", 0.6665, 0.1673, 0.0535], ["Si", 0.8338, 0.5001, 0.0534], ["Si", 0.0002, 0.834, 0.0536], ["Si", 0.9994, 0.3328, 0.0537], ["C", 0.1667, 0.5, 0.0668], ["C", 0.3333, 0.8333, 0.0668], ["C", 0.1667, 1.0, 0.0668], ["C", 0.3333, 0.3333, 0.0668], ["C", 0.5, 0.6667, 0.0668], ["C", 0.5, 0.1667, 0.0668], ["C", 0.6667, 0.5, 0.0668], ["C", 0.8333, 0.8333, 0.0668], ["C", 0.6667, 1.0, 0.0668], ["C", 0.8333, 0.3333, 0.0668], ["C", 0.0, 0.6667, 0.0668], ["C", 0.0, 0.1667, 0.0668], ["Si", 0.1667, 0.5, 0.1071], ["Si", 0.3333, 0.8333, 0.1071], ["Si", 0.1667, 1.0, 0.1071], ["Si", 0.3333, 0.3333, 0.1071], ["Si", 0.5, 0.6667, 0.1071], ["Si", 0.5, 0.1667, 0.1071], ["Si", 0.6667, 0.5, 0.1071], ["Si", 0.8333, 0.8333, 0.1071], ["Si", 0.6667, 1.0, 0.1071], ["Si", 0.8333, 0.3333, 0.1071], ["Si", 0.0, 0.6667, 0.1071], ["Si", 0.0, 0.1667, 0.1071], ["C", 0.1667, 0.6667, 0.1205], ["C", 0.3333, 0.0, 0.1205], ["C", 0.1667, 0.1667, 0.1205], ["C", 0.3333, 0.5, 0.1205], ["C", 0.5, 0.8333, 0.1205], ["C", 0.5, 0.3333, 0.1205], ["C", 0.6667, 0.6667, 0.1205], ["C", 0.8333, 0.0, 0.1205], ["C", 0.6667, 0.1667, 0.1205], ["C", 0.8333, 0.5, 0.1205], ["C", 0.0, 0.8333, 0.1205], ["C", 0.0, 0.3333, 0.1205], ["Si", 0.1667, 0.6667, 0.1607], ["Si", 0.3333, 0.0, 0.1607], ["Si", 0.1667, 0.1667, 0.1607], ["Si", 0.3333, 0.5, 0.1607], ["Si", 0.5, 0.8333, 0.1607], ["Si", 0.5, 0.3333, 0.1607], ["Si", 0.6667, 0.6667, 0.1607], ["Si", 0.8333, 0.0, 0.1607], ["Si", 0.6667, 0.1667, 0.1607], ["Si", 0.8333, 0.5, 0.1607], ["Si", 0.0, 0.8333, 0.1607], ["Si", 0.0, 0.3333, 0.1607], ["C", 1.0, 0.5, 0.174], ["C", 0.1667, 0.8333, 0.174], ["C", 0.0, 0.0, 0.174], ["C", 0.1667, 0.3333, 0.174], ["C", 0.3333, 0.6667, 0.174], ["C", 0.3333, 0.1667, 0.174], ["C", 0.5, 0.5, 0.174], ["C", 0.6667, 0.8333, 0.174], ["C", 0.5, 1.0, 0.174], ["C", 0.6667, 0.3333, 0.174], ["C", 0.8333, 0.6667, 0.174], ["C", 0.8333, 0.1667, 0.174], ["Si", 1.0, 0.5, 0.2142], ["Si", 0.1667, 0.8333, 0.2142], ["Si", 0.0, 0.0, 0.2142], ["Si", 0.1667, 0.3333, 0.2142], ["Si", 0.3333, 0.6667, 0.2142], ["Si", 0.3333, 0.1667, 0.2142], ["Si", 0.5, 0.5, 0.2142], ["Si", 0.6667, 0.8333, 0.2142], ["Si", 0.5, 1.0, 0.2142], ["Si", 0.6667, 0.3333, 0.2142], ["Si", 0.8333, 0.6667, 0.2142], ["Si", 0.8333, 0.1667, 0.2142], ["C", 0.1667, 0.6667, 0.2277], ["C", 0.3333, 0.0, 0.2277], ["C", 0.1667, 0.1667, 0.2277], ["C", 0.3333, 0.5, 0.2277], ["C", 0.5, 0.8333, 0.2277], ["C", 0.5, 0.3333, 0.2277], ["C", 0.6667, 0.6667, 0.2277], ["C", 0.8333, 0.0, 0.2277], ["C", 0.6667, 0.1667, 0.2277], ["C", 0.8333, 0.5, 0.2277], ["C", 0.0, 0.8333, 0.2277], ["C", 0.0, 0.3333, 0.2277], ["H", 0.1667, 0.6667, 0.2504], ["H", 0.3333, 0.0, 0.2504], ["H", 0.1667, 0.1667, 0.2504], ["H", 0.3333, 0.5, 0.2504], ["H", 0.5, 0.8333, 0.2504], ["H", 0.5, 0.3333, 0.2504], ["H", 0.6667, 0.6667, 0.2504], ["H", 0.8333, 0.0, 0.2504], ["H", 0.6667, 0.1667, 0.2504], ["H", 0.8333, 0.5, 0.2504], ["H", 0.0, 0.8333, 0.2504], ["H", 0.0, 0.3333, 0.2504], ["O", 0.5459, 0.7379, 0.9079], ["O", 0.1365, 0.7225, 0.7969], ["Nd", 0.7803, 0.7385, 0.6501], ["O", 0.4687, 0.9259, 0.8456], ["Sc", 0.4816, 0.1304, 0.7102], ["O", 0.816, 0.5346, 0.6745], ["Sc", 0.042, 0.8263, 0.8152], ["O", 0.5841, 0.7034, 0.7841], ["O", 0.912, 0.2414, 0.6758], ["O", 0.5044, 0.3994, 0.9137], ["O", 0.2313, 0.6857, 0.8757], ["Nd", 0.8095, 0.8528, 0.7671], ["O", 0.8102, 0.9178, 0.7162], ["O", 0.4852, 0.9539, 0.9071], ["Sc", 0.148, 0.6195, 0.8337], ["Sc", 0.1505, 0.0775, 0.8784], ["O", 0.8621, 0.669, 0.6157], ["Sc", 0.9771, 0.7718, 0.8785], ["O", 0.5188, 0.5182, 0.6173], ["Nd", 0.3795, 0.3772, 0.6513], ["O", 0.8872, 0.5988, 0.9043], ["O", 0.3888, 0.0351, 0.7873], ["Nd", 0.6408, 0.5612, 0.8184], ["O", 0.2771, 0.0288, 0.7267], ["O", 0.574, 0.0202, 0.6969], ["O", 0.3284, 0.1748, 0.6182], ["Nd", 0.0673, 0.0277, 0.7059], ["O", 0.4521, 0.5342, 0.8557], ["O", 0.1763, 0.1677, 0.9178], ["Nd", 0.6911, 0.6359, 0.9325], ["O", 0.6319, 0.3961, 0.8554], ["Nd", 0.8224, 0.1493, 0.7225], ["Sc", 0.364, 0.6034, 0.8865], ["Nd", 0.4758, 0.7325, 0.7124], ["O", 0.0779, 0.2088, 0.7325], ["O", 0.9261, 0.9308, 0.8824], ["Nd", 0.2047, 0.4419, 0.7536], ["O", 0.0466, 0.8569, 0.6692], ["Sc", 0.3296, 0.3615, 0.939], ["Nd", 0.5251, 0.1695, 0.8258], ["O", 0.9605, 0.6402, 0.8446], ["Sc", 0.1569, 0.0046, 0.9434], ["O", 0.1519, 0.886, 0.9069], ["O", 0.5656, 0.6264, 0.6773], ["Nd", 0.5714, 0.1937, 0.9298], ["O", 0.0002, 0.0089, 0.9647], ["O", 0.7421, 0.168, 0.8428], ["Sc", 0.1562, 0.0051, 0.6381], ["Nd", 0.082, 0.654, 0.6535], ["Nd", 0.6444, 0.5033, 0.7096], ["O", 0.3309, 0.6858, 0.9637], ["O", 0.0414, 0.41, 0.8391], ["Nd", 0.7338, 0.2949, 0.6528], ["O", 0.4943, 0.5043, 0.9652], ["O", 0.1694, 0.3373, 0.6188], ["O", 0.1487, 0.1591, 0.6648], ["Sc", 0.505, 0.8369, 0.9427], ["O", 0.7357, 0.3682, 0.8005], ["O", 0.7825, 0.206, 0.9027], ["Nd", 0.4912, 0.8485, 0.6464], ["O", 0.4173, 0.5003, 0.7292], ["O", 0.8189, 0.1589, 0.9659], ["O", 0.8548, 0.6733, 0.9654], ["O", 0.5053, 0.0056, 0.9648], ["Sc", 0.2647, 0.3937, 0.8261], ["O", 0.8305, 0.1698, 0.6181], ["Nd", 0.9841, 0.2282, 0.9331], ["O", 0.9913, 0.0062, 0.618], ["O", 0.1684, 0.8434, 0.9655], ["O", 0.6705, 0.8344, 0.6186], ["Sc", 0.998, 0.1973, 0.6422], ["Nd", 0.4561, 0.8214, 0.7936], ["O", 0.1695, 0.33, 0.9669], ["O", 0.1403, 0.2807, 0.7926], ["O", 0.3, 0.7114, 0.6813], ["Nd", 0.847, 0.403, 0.8681], ["O", 0.6429, 0.2914, 0.7335], ["Nd", 0.1441, 0.7849, 0.7504], ["O", 0.6671, 0.3448, 0.9653], ["Sc", 0.3282, 0.9168, 0.877], ["O", 0.6558, 0.3445, 0.6156], ["O", 0.3912, 0.1357, 0.8768], ["O", 0.9834, 0.4834, 0.619], ["Sc", 0.4437, 0.3488, 0.8737], ["O", 0.9973, 0.4771, 0.9648], ["O", 0.9483, 0.3731, 0.7569], ["O", 0.3207, 0.7175, 0.75], ["Nd", 0.6791, 0.9844, 0.8755], ["O", 0.6613, 0.8237, 0.964], ["O", 0.2384, 0.4604, 0.9143], ["Sc", 0.7969, 0.4268, 0.7615], ["O", 0.154, 0.9218, 0.8506], ["O", 0.5076, 0.0204, 0.6182], ["Nd", 0.8948, 0.2349, 0.8027], ["O", 0.0727, 0.9329, 0.775], ["O", 0.2983, 0.5919, 0.8119], ["Nd", 0.2812, 0.1631, 0.7724], ["O", 0.8424, 0.7897, 0.8143], ["O", 0.5053, 0.2794, 0.6817], ["O", 0.1748, 0.8446, 0.6181], ["O", 0.8468, 0.6249, 0.7479], ["O", 0.3341, 0.1721, 0.9639], ["O", 0.416, 0.3334, 0.8093], ["Nd", 0.1045, 0.6524, 0.9335], ["O", 0.744, 0.0345, 0.7729], ["O", 0.3212, 0.6714, 0.619], ["O", 0.2249, 0.2616, 0.8593]]}, "structure_after_r2scan": {"lattice_angstrom": [[9.228, 5.328, 0.0], [-9.228, 5.328, 0.0], [0.0, 0.0, 47.011]], "sites_fractional": [["Si", 0.9934, 0.4948, 0.5844], ["Si", 0.1669, 0.8328, 0.5818], ["Si", 0.9976, 0.0005, 0.5823], ["Si", 0.1694, 0.3355, 0.5834], ["Si", 0.3245, 0.6628, 0.583], ["Si", 0.334, 0.1665, 0.5811], ["Si", 0.501, 0.5068, 0.5826], ["Si", 0.6722, 0.8323, 0.5836], ["Si", 0.5011, 0.0005, 0.5849], ["Si", 0.6595, 0.3343, 0.5835], ["Si", 0.8355, 0.6642, 0.5821], ["Si", 0.8334, 0.1687, 0.5839], ["C", 0.16, 0.6634, 0.5697], ["C", 0.3351, 0.9993, 0.5695], ["C", 0.1656, 0.1663, 0.5697], ["C", 0.3321, 0.5015, 0.5695], ["C", 0.4998, 0.8311, 0.5715], ["C", 0.497, 0.3362, 0.5692], ["C", 0.67, 0.6679, 0.5691], ["C", 0.8327, 0.0018, 0.57], ["C", 0.6658, 0.168, 0.5709], ["C", 0.8302, 0.4959, 0.5696], ["C", 0.0007, 0.8354, 0.5695], ["C", 0.0007, 0.3334, 0.5703], ["Si", 0.1648, 0.6654, 0.5295], ["Si", 0.3341, 0.9998, 0.5294], ["Si", 0.1662, 0.1666, 0.5293], ["Si", 0.3329, 0.5001, 0.5294], ["Si", 0.5001, 0.8329, 0.5302], ["Si", 0.4997, 0.3341, 0.5293], ["Si", 0.6672, 0.6668, 0.5293], ["Si", 0.8331, 0.0003, 0.5295], ["Si", 0.6666, 0.1669, 0.5301], ["Si", 0.8327, 0.4986, 0.5296], ["Si", 0.0001, 0.8339, 0.5293], ["Si", 0.0001, 0.3336, 0.5299], ["C", 0.1667, 0.5, 0.5161], ["C", 0.3333, 0.8333, 0.5161], ["C", 0.1667, 1.0, 0.5161], ["C", 0.3333, 0.3333, 0.5161], ["C", 0.5, 0.6667, 0.5161], ["C", 0.5, 0.1667, 0.5161], ["C", 0.6667, 0.5, 0.5161], ["C", 0.8333, 0.8333, 0.5161], ["C", 0.6667, 1.0, 0.5161], ["C", 0.8333, 0.3333, 0.5161], ["C", 0.0, 0.6667, 0.5161], ["C", 0.0, 0.1667, 0.5161], ["Si", 0.1667, 0.5, 0.4758], ["Si", 0.3333, 0.8333, 0.4758], ["Si", 0.1667, 1.0, 0.4758], ["Si", 0.3333, 0.3333, 0.4758], ["Si", 0.5, 0.6667, 0.4758], ["Si", 0.5, 0.1667, 0.4758], ["Si", 0.6667, 0.5, 0.4758], ["Si", 0.8333, 0.8333, 0.4758], ["Si", 0.6667, 1.0, 0.4758], ["Si", 0.8333, 0.3333, 0.4758], ["Si", 0.0, 0.6667, 0.4758], ["Si", 0.0, 0.1667, 0.4758], ["C", 0.1667, 0.6667, 0.4624], ["C", 0.3333, 0.0, 0.4624], ["C", 0.1667, 0.1667, 0.4624], ["C", 0.3333, 0.5, 0.4624], ["C", 0.5, 0.8333, 0.4624], ["C", 0.5, 0.3333, 0.4624], ["C", 0.6667, 0.6667, 0.4624], ["C", 0.8333, 0.0, 0.4624], ["C", 0.6667, 0.1667, 0.4624], ["C", 0.8333, 0.5, 0.4624], ["C", 0.0, 0.8333, 0.4624], ["C", 0.0, 0.3333, 0.4624], ["Si", 0.1667, 0.6667, 0.4222], ["Si", 0.3333, 0.0, 0.4222], ["Si", 0.1667, 0.1667, 0.4222], ["Si", 0.3333, 0.5, 0.4222], ["Si", 0.5, 0.8333, 0.4222], ["Si", 0.5, 0.3333, 0.4222], ["Si", 0.6667, 0.6667, 0.4222], ["Si", 0.8333, 0.0, 0.4222], ["Si", 0.6667, 0.1667, 0.4222], ["Si", 0.8333, 0.5, 0.4222], ["Si", 0.0, 0.8333, 0.4222], ["Si", 0.0, 0.3333, 0.4222], ["C", 1.0, 0.5, 0.409], ["C", 0.1667, 0.8333, 0.409], ["C", 0.0, 0.0, 0.409], ["C", 0.1667, 0.3333, 0.409], ["C", 0.3333, 0.6667, 0.409], ["C", 0.3333, 0.1667, 0.409], ["C", 0.5, 0.5, 0.409], ["C", 0.6667, 0.8333, 0.409], ["C", 0.5, 1.0, 0.409], ["C", 0.6667, 0.3333, 0.409], ["C", 0.8333, 0.6667, 0.409], ["C", 0.8333, 0.1667, 0.409], ["Si", 1.0, 0.5, 0.3687], ["Si", 0.1667, 0.8333, 0.3687], ["Si", 0.0, 0.0, 0.3687], ["Si", 0.1667, 0.3333, 0.3687], ["Si", 0.3333, 0.6667, 0.3687], ["Si", 0.3333, 0.1667, 0.3687], ["Si", 0.5, 0.5, 0.3687], ["Si", 0.6667, 0.8333, 0.3687], ["Si", 0.5, 1.0, 0.3687], ["Si", 0.6667, 0.3333, 0.3687], ["Si", 0.8333, 0.6667, 0.3687], ["Si", 0.8333, 0.1667, 0.3687], ["C", 0.1667, 0.6667, 0.3553], ["C", 0.3333, 0.0, 0.3553], ["C", 0.1667, 0.1667, 0.3553], ["C", 0.3333, 0.5, 0.3553], ["C", 0.5, 0.8333, 0.3553], ["C", 0.5, 0.3333, 0.3553], ["C", 0.6667, 0.6667, 0.3553], ["C", 0.8333, 0.0, 0.3553], ["C", 0.6667, 0.1667, 0.3553], ["C", 0.8333, 0.5, 0.3553], ["C", 0.0, 0.8333, 0.3553], ["C", 0.0, 0.3333, 0.3553], ["H", 0.1667, 0.6667, 0.3325], ["H", 0.3333, 0.0, 0.3325], ["H", 0.1667, 0.1667, 0.3325], ["H", 0.3333, 0.5, 0.3325], ["H", 0.5, 0.8333, 0.3325], ["H", 0.5, 0.3333, 0.3325], ["H", 0.6667, 0.6667, 0.3325], ["H", 0.8333, 0.0, 0.3325], ["H", 0.6667, 0.1667, 0.3325], ["H", 0.8333, 0.5, 0.3325], ["H", 0.0, 0.8333, 0.3325], ["H", 0.0, 0.3333, 0.3325], ["Si", 0.9972, 0.4933, 0.9996], ["Si", 0.1664, 0.831, 0.0008], ["Si", 0.9995, 0.0017, 0.9997], ["Si", 0.1673, 0.3317, 0.0013], ["Si", 0.3312, 0.6666, 0.9989], ["Si", 0.3339, 0.1662, 0.0004], ["Si", 0.4994, 0.5005, 0.0003], ["Si", 0.6684, 0.8301, 0.9994], ["Si", 0.5014, 0.9991, 1.0], ["Si", 0.667, 0.3393, 0.9997], ["Si", 0.8396, 0.6682, 0.9998], ["Si", 0.829, 0.1655, 0.9991], ["C", 0.1647, 0.6634, 0.0129], ["C", 0.3344, 0.9989, 0.0129], ["C", 0.1672, 0.1652, 0.0138], ["C", 0.3332, 0.5019, 0.0131], ["C", 0.5006, 0.8316, 0.0126], ["C", 0.4985, 0.3337, 0.0134], ["C", 0.6689, 0.6653, 0.0129], ["C", 0.8319, 0.9995, 0.0124], ["C", 0.6653, 0.1687, 0.0128], ["C", 0.8353, 0.5004, 0.0135], ["C", 0.0022, 0.8363, 0.0134], ["C", 0.9983, 0.329, 0.0133], ["Si", 0.1662, 0.6657, 0.0533], ["Si", 0.3336, 1.0, 0.0534], ["Si", 0.1666, 0.166, 0.0537], ["Si", 0.3334, 0.5008, 0.0534], ["Si", 0.5, 0.8327, 0.0532], ["Si", 0.4996, 0.3333, 0.0535], ["Si", 0.6671, 0.6663, 0.0533], ["Si", 0.8331, 0.9999, 0.0531], ["Si", 0.6665, 0.1672, 0.0532], ["Si", 0.8337, 0.5, 0.0534], ["Si", 0.0003, 0.834, 0.0535], ["Si", 0.9992, 0.3323, 0.0534], ["C", 0.1667, 0.5, 0.0668], ["C", 0.3333, 0.8333, 0.0668], ["C", 0.1667, 1.0, 0.0668], ["C", 0.3333, 0.3333, 0.0668], ["C", 0.5, 0.6667, 0.0668], ["C", 0.5, 0.1667, 0.0668], ["C", 0.6667, 0.5, 0.0668], ["C", 0.8333, 0.8333, 0.0668], ["C", 0.6667, 1.0, 0.0668], ["C", 0.8333, 0.3333, 0.0668], ["C", 0.0, 0.6667, 0.0668], ["C", 0.0, 0.1667, 0.0668], ["Si", 0.1667, 0.5, 0.1071], ["Si", 0.3333, 0.8333, 0.1071], ["Si", 0.1667, 1.0, 0.1071], ["Si", 0.3333, 0.3333, 0.1071], ["Si", 0.5, 0.6667, 0.1071], ["Si", 0.5, 0.1667, 0.1071], ["Si", 0.6667, 0.5, 0.1071], ["Si", 0.8333, 0.8333, 0.1071], ["Si", 0.6667, 1.0, 0.1071], ["Si", 0.8333, 0.3333, 0.1071], ["Si", 0.0, 0.6667, 0.1071], ["Si", 0.0, 0.1667, 0.1071], ["C", 0.1667, 0.6667, 0.1205], ["C", 0.3333, 0.0, 0.1205], ["C", 0.1667, 0.1667, 0.1205], ["C", 0.3333, 0.5, 0.1205], ["C", 0.5, 0.8333, 0.1205], ["C", 0.5, 0.3333, 0.1205], ["C", 0.6667, 0.6667, 0.1205], ["C", 0.8333, 0.0, 0.1205], ["C", 0.6667, 0.1667, 0.1205], ["C", 0.8333, 0.5, 0.1205], ["C", 0.0, 0.8333, 0.1205], ["C", 0.0, 0.3333, 0.1205], ["Si", 0.1667, 0.6667, 0.1607], ["Si", 0.3333, 0.0, 0.1607], ["Si", 0.1667, 0.1667, 0.1607], ["Si", 0.3333, 0.5, 0.1607], ["Si", 0.5, 0.8333, 0.1607], ["Si", 0.5, 0.3333, 0.1607], ["Si", 0.6667, 0.6667, 0.1607], ["Si", 0.8333, 0.0, 0.1607], ["Si", 0.6667, 0.1667, 0.1607], ["Si", 0.8333, 0.5, 0.1607], ["Si", 0.0, 0.8333, 0.1607], ["Si", 0.0, 0.3333, 0.1607], ["C", 1.0, 0.5, 0.174], ["C", 0.1667, 0.8333, 0.174], ["C", 0.0, 0.0, 0.174], ["C", 0.1667, 0.3333, 0.174], ["C", 0.3333, 0.6667, 0.174], ["C", 0.3333, 0.1667, 0.174], ["C", 0.5, 0.5, 0.174], ["C", 0.6667, 0.8333, 0.174], ["C", 0.5, 1.0, 0.174], ["C", 0.6667, 0.3333, 0.174], ["C", 0.8333, 0.6667, 0.174], ["C", 0.8333, 0.1667, 0.174], ["Si", 1.0, 0.5, 0.2142], ["Si", 0.1667, 0.8333, 0.2142], ["Si", 0.0, 0.0, 0.2142], ["Si", 0.1667, 0.3333, 0.2142], ["Si", 0.3333, 0.6667, 0.2142], ["Si", 0.3333, 0.1667, 0.2142], ["Si", 0.5, 0.5, 0.2142], ["Si", 0.6667, 0.8333, 0.2142], ["Si", 0.5, 1.0, 0.2142], ["Si", 0.6667, 0.3333, 0.2142], ["Si", 0.8333, 0.6667, 0.2142], ["Si", 0.8333, 0.1667, 0.2142], ["C", 0.1667, 0.6667, 0.2277], ["C", 0.3333, 0.0, 0.2277], ["C", 0.1667, 0.1667, 0.2277], ["C", 0.3333, 0.5, 0.2277], ["C", 0.5, 0.8333, 0.2277], ["C", 0.5, 0.3333, 0.2277], ["C", 0.6667, 0.6667, 0.2277], ["C", 0.8333, 0.0, 0.2277], ["C", 0.6667, 0.1667, 0.2277], ["C", 0.8333, 0.5, 0.2277], ["C", 0.0, 0.8333, 0.2277], ["C", 0.0, 0.3333, 0.2277], ["H", 0.1667, 0.6667, 0.2504], ["H", 0.3333, 0.0, 0.2504], ["H", 0.1667, 0.1667, 0.2504], ["H", 0.3333, 0.5, 0.2504], ["H", 0.5, 0.8333, 0.2504], ["H", 0.5, 0.3333, 0.2504], ["H", 0.6667, 0.6667, 0.2504], ["H", 0.8333, 0.0, 0.2504], ["H", 0.6667, 0.1667, 0.2504], ["H", 0.8333, 0.5, 0.2504], ["H", 0.0, 0.8333, 0.2504], ["H", 0.0, 0.3333, 0.2504], ["O", 0.5545, 0.7197, 0.9088], ["O", 0.1625, 0.711, 0.7983], ["Nd", 0.8118, 0.7545, 0.6525], ["O", 0.4757, 0.9048, 0.8438], ["Sc", 0.5133, 0.1311, 0.7152], ["O", 0.843, 0.5469, 0.6737], ["Sc", 0.0441, 0.7926, 0.816], ["O", 0.5966, 0.7158, 0.7851], ["O", 0.9257, 0.2338, 0.677], ["O", 0.5065, 0.3863, 0.9127], ["O", 0.2507, 0.6736, 0.8779], ["Nd", 0.8275, 0.8356, 0.7679], ["O", 0.8699, 0.9302, 0.7183], ["O", 0.5113, 0.9535, 0.9067], ["Sc", 0.1687, 0.6067, 0.8358], ["Sc", 0.1487, 0.0489, 0.878], ["O", 0.8518, 0.6625, 0.6162], ["Sc", 0.9809, 0.7465, 0.8791], ["O", 0.5048, 0.5253, 0.617], ["Nd", 0.4258, 0.3476, 0.6471], ["O", 0.8918, 0.5714, 0.9041], ["O", 0.4055, 0.0155, 0.7859], ["Nd", 0.6033, 0.553, 0.8181], ["O", 0.2977, 0.0231, 0.7286], ["O", 0.6056, 0.0112, 0.7111], ["O", 0.3327, 0.1611, 0.6163], ["Nd", 0.1125, 0.042, 0.7056], ["O", 0.4446, 0.5087, 0.8566], ["O", 0.1786, 0.1472, 0.917], ["Nd", 0.6865, 0.608, 0.9334], ["O", 0.6414, 0.387, 0.8525], ["Nd", 0.8542, 0.1388, 0.7248], ["Sc", 0.3705, 0.5796, 0.8891], ["Nd", 0.4877, 0.7348, 0.7128], ["O", 0.1523, 0.2167, 0.7371], ["O", 0.9224, 0.9042, 0.8809], ["Nd", 0.2413, 0.4452, 0.7581], ["O", 0.0664, 0.8593, 0.6694], ["Sc", 0.3378, 0.3404, 0.9399], ["Nd", 0.5417, 0.1629, 0.8235], ["O", 0.9857, 0.616, 0.8462], ["Sc", 0.159, 0.9906, 0.9439], ["O", 0.156, 0.8698, 0.9069], ["O", 0.6018, 0.6508, 0.6791], ["Nd", 0.6383, 0.186, 0.9348], ["O", 0.0063, 0.0122, 0.9643], ["O", 0.7506, 0.1504, 0.842], ["Sc", 0.1642, 0.0013, 0.6375], ["Nd", 0.1061, 0.6656, 0.6522], ["Nd", 0.6657, 0.5046, 0.7101], ["O", 0.3306, 0.6786, 0.9632], ["O", 0.0646, 0.3935, 0.8407], ["Nd", 0.7764, 0.3217, 0.6516], ["O", 0.494, 0.4984, 0.9652], ["O", 0.1772, 0.3335, 0.6184], ["O", 0.1818, 0.1667, 0.6641], ["Sc", 0.5099, 0.8222, 0.9424], ["O", 0.7644, 0.3385, 0.7993], ["O", 0.8153, 0.1985, 0.9017], ["Nd", 0.4908, 0.8052, 0.642], ["O", 0.4579, 0.5166, 0.7315], ["O", 0.8177, 0.1644, 0.964], ["O", 0.8561, 0.677, 0.9655], ["O", 0.5084, 0.9941, 0.9647], ["Sc", 0.2473, 0.3683, 0.8293], ["O", 0.8444, 0.1757, 0.6191], ["Nd", 0.004, 0.213, 0.933], ["O", 0.9978, 0.005, 0.6189], ["O", 0.1684, 0.8307, 0.9656], ["O", 0.6896, 0.8308, 0.6187], ["Sc", 0.016, 0.1973, 0.6426], ["Nd", 0.4478, 0.8098, 0.7945], ["O", 0.175, 0.3266, 0.9668], ["O", 0.1459, 0.2617, 0.7947], ["O", 0.3215, 0.7205, 0.68], ["Nd", 0.8503, 0.3853, 0.8655], ["O", 0.6625, 0.3045, 0.7364], ["Nd", 0.1634, 0.7848, 0.7519], ["O", 0.6646, 0.3535, 0.9653], ["Sc", 0.3476, 0.9071, 0.8765], ["O", 0.638, 0.335, 0.6181], ["O", 0.4056, 0.1168, 0.8713], ["O", 0.9803, 0.4833, 0.6199], ["Sc", 0.453, 0.3254, 0.873], ["O", 0.9966, 0.479, 0.965], ["O", 0.9763, 0.3658, 0.756], ["O", 0.3251, 0.7022, 0.7497], ["Nd", 0.6938, 0.9759, 0.8757], ["O", 0.6645, 0.8188, 0.9642], ["O", 0.2352, 0.4331, 0.9151], ["Sc", 0.8285, 0.4272, 0.7619], ["O", 0.1541, 0.8956, 0.8511], ["O", 0.5033, 0.9956, 0.6197], ["Nd", 0.9071, 0.2252, 0.8019], ["O", 0.0807, 0.9166, 0.7788], ["O", 0.3119, 0.5685, 0.8105], ["Nd", 0.2757, 0.1457, 0.7739], ["O", 0.839, 0.73, 0.812], ["O", 0.5469, 0.2772, 0.683], ["O", 0.1703, 0.8378, 0.6171], ["O", 0.8779, 0.6261, 0.7467], ["O", 0.3286, 0.1626, 0.9647], ["O", 0.4292, 0.3159, 0.8069], ["Nd", 0.1137, 0.6443, 0.9336], ["O", 0.8006, 0.0363, 0.7717], ["O", 0.3007, 0.6582, 0.6178], ["O", 0.2307, 0.2321, 0.859]]}, "definitions": "The barrier for holes is the channel's valence edge less the insulator's, and that for electrons is the insulator's conduction edge less the channel's. By our own rule, the glass's valence edge passes over one filled level for every 20 anions, which in oxides usually puts it 0.2 to 0.7 eV under the highest, and with nitrogen can put it further. Its conduction edge passes over up to as many empty levels that are spread over fewer than ten atoms.", "run_times": ["r²SCAN and HSE06 on the channel's crystal in our DFT code (8 atoms): 8 s on 16 vCPUs (Intel Xeon).", "melt, quench and vibrations of the glass with PET-MAD, 6 runs (100 atoms): 854 to 1,808 s each on 4 vCPUs (AMD EPYC, Intel Xeon).", "r²SCAN relaxation of the glass in our DFT code, 6 runs (100 atoms): 264 to 701 s each on 16 vCPUs (AMD EPYC, Intel Xeon).", "levels of the glass in our DFT code, once with HSE06 and twice with dielectric-dependent PBE0, 6 runs (100 atoms): 231 to 474 s each on 16 vCPUs (AMD EPYC, Intel Xeon).", "melt and quench of the insulator on the channel with PET-MAD, 10 runs (275 atoms): 754 to 4,986 s each on 16 vCPUs (AMD EPYC, Intel Xeon).", "r²SCAN relaxation of the stack in our DFT code, 10 runs (371 atoms): 276 to 831 s each on 16 vCPUs (AMD EPYC, Intel Xeon)."]}